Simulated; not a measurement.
{"formula": "FrCrF4", "space_group": "P-62m", "property": "effective masses", "method": {"name": "r²SCAN+U without spin–orbit coupling or phonons, as the bare bands' conductivity masses, averaged over each edge's carriers at 300 K", "program": "The DFT code and BoltzTraP2 26.3.1"}, "notes": ["A carrier's mass is the harmonic mean over directions.", "The distance to the next band is the least at one k-point, among the states within 0.1 eV of the edge.", "The masses are averaged over magnetic domains.", "The moments are held in their order, which a real crystal may have lost at 300 K. Another order, even of nearly the same energy, can halve or double a heavy mass.", "Values are capped at 50 mₑ. A heavier mass is only rough, and the interpolation's noise can make it far too light.", "These masses can depend strongly on the U, and with the same U two codes differed by a quarter in one of our tests. Real carriers in such a crystal may hop as small polarons, which are left out.", "The remaining notes are on the crystal's structure and ground state.", "Nearly all the compounds of Fr from which the hull is built are copies of like elements' compounds, so a missing competing phase is likelier than usual.", "In our tests on five chlorides and bromides, the gap in r²SCAN with a U was up to 1.5 eV too narrow. We have tested no fluoride, whose gap may be several eV too narrow.", "r²SCAN+U can choose the wrong magnetic order, or give one to a crystal that really has none."], "caution": "Some of these results are doubtful; see the notes after them.", "values": {"electron_mass_mₑ": 1.7, "electron_masses_by_direction_mₑ": {"in the ab plane": "over 50", "along c": 0.58}, "electron_density_of_states_mass_mₑ": 4.2, "effective_density_of_conduction_states_at_300_K_per_cm3": 2.2e+20, "distance_to_the_next_conduction_band_of_its_spin_eV": 0.09, "hole_mass_mₑ": "over 50", "hole_masses_by_direction_mₑ": {"in the ab plane": "over 50", "along c": "over 50"}, "hole_density_of_states_mass_mₑ": 20, "effective_density_of_valence_states_at_300_K_per_cm3": 2.3e+21, "distance_to_the_next_valence_band_of_its_spin_eV": 0.08}, "structure": {"cell": {"a": 9.781, "c": 3.899}, "sites": [["Fr", "3f", 0.4278, 0, 0], ["Cr", "3g", 0.7784, 0, 0.5], ["F", "3f", 0.782, 0, 0], ["F", "3g", 0.1642, 0, 0.5], ["F", "6k", 0.1586, 0.7265, 0.5]], "relaxed_in": "r²SCAN+U (U = 1 eV on Cr)", "starting_structure": "a guess, made by putting other elements into another crystal's structure, with its cell estimated from like compounds, by learned potentials and a fit to DFT's volumes"}, "ground_state": {"method": "r²SCAN+U", "program": "dft", "energy_above_hull_meV_per_atom": 0, "magnetic_order": "antiferromagnetic"}, "notes_on_the_results": {"notes": ["Electrons: 57 mₑ in the ab plane and 0.58 along c, with a harmonic mean of 1.71. Their density-of-states mass, with all bands and valleys, is 4.20 mₑ. At the edge's own wavevector, the next band of its spin lies 0.13 eV higher. Among the states within 0.1 eV of the edge, that vertical distance falls to about 0.09 eV.", "Holes: 400 mₑ in the ab plane and 340 along c, with a harmonic mean of 380. Their density-of-states mass, with all bands and valleys, is 20.5 mₑ. At the edge's own wavevector, the next band of its spin lies 0.09 eV lower. Among the states within 0.1 eV of the edge, that vertical distance falls to about 0.08 eV.", "The magnetic cell is twice as large as the crystal's primitive cell. That folds the bands, so the next band can be the same one, brought from another wavevector."], "on_the_method": {"known_error": "We have no test on magnets or on bands as narrow as its holes', whose masses depend strongly on the functional and the U, and whose real carriers often hop as small polarons."}}, "run_times": {"this_property": ["r²SCAN+U single point with band energies, 7 runs (36 atoms, 80 k-points, spin-polarised): from 70 s (bands at 24 k-points) to 12 min (bands at 160 k-points) on 16 vCPUs, summing to 41 min.", "BoltzTraP2, band interpolation and Boltzmann transport (36 atoms, 24 bands, 305 irreducible k-points): 8 s on 4 vCPUs (AMD EPYC).", "Together these used 11 vCPU-hours."]}}